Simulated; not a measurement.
{"subject": "Segregation of Ti to the coincidence interface of Cu(111) with Mo(110)", "series": ["Guests at the coincidence interface of Cu(111) with Mo(110), in which the guest changes", "Ti at the interfaces of Cu (fcc), in which the other material or the faces that meet changes"], "method": "Plane-wave PAW r²SCAN, at a cutoff of 450 eV, with no spin–orbit coupling, zero-point energy or entropy. The periodic cell has 184 sites and one guest for every 1.11 nm² of the interface, 8.8 Å from its images. Its size is fixed, and its second interface, whose atoms are held, is 12.6 Å away across the Cu. The learned potential PET-MAD proposed forms at the interface from 27 starts. r²SCAN relaxed 7 of those forms, mostly the likeliest to be lowest. The perfect crystal, in a cell of 108 sites, was searched likewise. The starts had the guest both on sites and in holes, and an atom that it replaces goes to the perfect crystal. A guest beside a vacancy wasn't tried, and a large one may lie lower there. Nor was it tried on the sites of the Mo or inside that, where it may lie lower. Relaxations ran to 0.015 eV/Å, looser than the program's default, on 3 k-points with a Gaussian smearing of 0.25 eV. Each energy is a single point on 24 k-points, at a smearing of 0.15 eV, with a search for lower electronic states, extrapolated to no smearing. In those the program solves a few k-points and interpolates to the rest, which isn't its default, and the search's trials take a coarser mesh. The other cells' meshes are about as dense. The other methods are such single points on r²SCAN's lowest structures, scaled to their own volume of Cu: PBEsol (360 eV, lengths × 0.9964) and RPBE (360 eV, lengths × 1.0269). Neighbours are an element's atoms up to 1.25 times as far as its nearest. A segregation energy is a form's energy less that of the guest's lowest form in the perfect crystal, so a negative one means that the interface binds it. Whether the guest would dissolve or precipitate isn't tested.", "known_errors": "In our tests on 6 cases at interfaces, twice the area moved the lowest segregation energy by 0.04 eV on average (8% of the mean size, and at most 0.11 eV), and the change in the work of separation by 0.07 eV on average (8% of the mean size, and at most 0.18 eV). Harder searches on other potentials found a form over 0.05 eV lower, in the bulk or at the interface, in none of 20 random cases, and on the faces in 4 of 20. None of those tests had a compound wire or SiO2. ", "lab_check": "Too few measurements could be compared to pass or fail our segregation energies at interfaces. Against the only one, a loosely measured enthalpy at Al's interface with Al₂O₃, r²SCAN bound the guest too weakly, by 57% of the measured size.", "clean_interface": {"method": "r²SCAN", "surface_cells_of_wire_and_partner": [10, 8], "angle_between_their_shortest_lattice_vectors_deg": 5.3, "wire_strain_percent": 0, "partner_principal_strains_percent": [0.3, -1.7], "wire_thickness_A": 12.6, "partner_thickness_A": 9.0, "wire_atoms_in_a_full_layer": 20, "wire_atoms_added_at_the_interface": 0, "wires_outer_layers": [{"atoms": 20, "spacing_from_the_partners_first_layer_A": 2.26}], "pairs_across_the_interface": {"Cu-Mo": {"shortest_A": 2.63, "within_3.43_A": {"pairs_per_nm2": 54.2, "mean_A": 2.83}}}, "work_of_separation_J_m2": 3.59, "work_of_parting_one_layer_within_the_wire_J_m2": 3.09, "found_by": "learned potentials' searches over translations and the number of the wire's atoms, with the lowest forms relaxed in r²SCAN. The orientation and termination were chosen, and the interface was kept sharp."}, "in_the_perfect_crystal": [{"form": "in place of Cu", "r²SCAN": {"site_without_the_guest": {"neighbours": "12 Cu at a mean 2.53 Å", "Voronoi_volume_A3": 11.4}, "guest_to_neighbours_A": {"Cu": [2.57, 2.57, 2.57, 2.57, 2.57, 2.57, 2.57, 2.57, 2.57, 2.57, 2.57, 2.57]}, "guest_Voronoi_volume_A3": 12.0, "largest_move_of_the_host_A": 0.04, "guest_Bader_charge_e": 1.39, "guest_Hirshfeld_moment_muB": 0.0}, "PBEsol": {"guest_Hirshfeld_moment_muB": 0.0}, "RPBE": {"guest_Hirshfeld_moment_muB": 0.0}}], "at_the_interface": [{"form": "in place of Cu, 1.1 Å from the plane (the roomiest site)", "such_places_per_nm2": 1.81, "r²SCAN": {"site_without_the_guest": {"neighbours": "9 Cu at a mean 2.55 Å and 3 Mo at a mean 2.77 Å", "Voronoi_volume_A3": 12.5}, "guest_to_neighbours_A": {"Cu": [2.54, 2.54, 2.58, 2.6, 2.61, 2.64, 2.64, 2.7, 2.71], "Mo": [2.65, 2.82, 2.83]}, "guest_Voronoi_volume_A3": 13.2, "largest_move_of_the_host_A": 0.1, "guest_Bader_charge_e": 1.3, "guest_Hirshfeld_moment_muB": 0.0, "segregation_energy_eV": -0.56}, "PBEsol": {"guest_Hirshfeld_moment_muB": 0.0}, "RPBE": {"guest_Hirshfeld_moment_muB": 0.0}}, {"form": "in place of Cu, 1.1 Å from the plane", "such_places_per_nm2": 1.81, "r²SCAN": {"site_without_the_guest": {"neighbours": "9 Cu at a mean 2.55 Å and 3 Mo at a mean 2.76 Å", "Voronoi_volume_A3": 12.5}, "guest_to_neighbours_A": {"Cu": [2.53, 2.53, 2.6, 2.6, 2.6, 2.61, 2.66, 2.66, 2.78], "Mo": [2.66, 2.81, 2.81]}, "guest_Voronoi_volume_A3": 13.2, "largest_move_of_the_host_A": 0.09, "guest_Bader_charge_e": 1.3, "guest_Hirshfeld_moment_muB": 0.0, "segregation_energy_eV": -0.53}}, {"form": "in place of Cu, 1.1 Å from the plane", "such_places_per_nm2": 3.61, "r²SCAN": {"site_without_the_guest": {"neighbours": "9 Cu at a mean 2.54 Å and 3 Mo at a mean 2.81 Å", "Voronoi_volume_A3": 12.4}, "guest_to_neighbours_A": {"Cu": [2.49, 2.58, 2.59, 2.59, 2.6, 2.61, 2.67, 2.69, 2.7], "Mo": [2.65, 2.74, 2.96]}, "guest_Voronoi_volume_A3": 13.2, "largest_move_of_the_host_A": 0.17, "guest_Bader_charge_e": 1.29, "guest_Hirshfeld_moment_muB": 0.0, "segregation_energy_eV": -0.53}}, {"form": "in place of Cu, 1.1 Å from the plane", "such_places_per_nm2": 3.61, "r²SCAN": {"site_without_the_guest": {"neighbours": "9 Cu at a mean 2.54 Å and 3 Mo at a mean 2.79 Å", "Voronoi_volume_A3": 12.4}, "guest_to_neighbours_A": {"Cu": [2.49, 2.58, 2.59, 2.6, 2.6, 2.6, 2.61, 2.71, 2.77], "Mo": [2.64, 2.72, 2.95]}, "guest_Voronoi_volume_A3": 13.1, "largest_move_of_the_host_A": 0.16, "guest_Bader_charge_e": 1.3, "guest_Hirshfeld_moment_muB": 0.0, "segregation_energy_eV": -0.5}}, {"form": "in place of Cu, 1.2 Å from the plane", "such_places_per_nm2": 3.61, "r²SCAN": {"site_without_the_guest": {"neighbours": "9 Cu at a mean 2.52 Å and 2 Mo at a mean 2.67 Å", "Voronoi_volume_A3": 12.2}, "guest_to_neighbours_A": {"Cu": [2.46, 2.54, 2.58, 2.6, 2.61, 2.63, 2.65, 2.67, 2.7], "Mo": [2.63, 2.66, 3.17]}, "guest_Voronoi_volume_A3": 13.0, "largest_move_of_the_host_A": 0.21, "guest_Bader_charge_e": 1.29, "guest_Hirshfeld_moment_muB": 0.0, "segregation_energy_eV": -0.47}}, {"form": "in place of Cu, 1.2 Å from the plane", "such_places_per_nm2": 3.61, "r²SCAN": {"site_without_the_guest": {"neighbours": "9 Cu at a mean 2.53 Å and 2 Mo at a mean 2.66 Å", "Voronoi_volume_A3": 12.2}, "guest_to_neighbours_A": {"Cu": [2.47, 2.51, 2.57, 2.6, 2.6, 2.63, 2.63, 2.71, 2.71], "Mo": [2.61, 2.66, 3.22]}, "guest_Voronoi_volume_A3": 13.0, "largest_move_of_the_host_A": 0.13, "guest_Bader_charge_e": 1.28, "guest_Hirshfeld_moment_muB": 0.0, "segregation_energy_eV": -0.45}}, {"form": "in place of Cu, 3.2 Å from the plane (the tightest site)", "such_places_per_nm2": 3.61, "r²SCAN": {"site_without_the_guest": {"neighbours": "12 Cu at a mean 2.53 Å", "Voronoi_volume_A3": 11.4}, "guest_to_neighbours_A": {"Cu": [2.54, 2.54, 2.55, 2.56, 2.57, 2.57, 2.58, 2.58, 2.59, 2.6, 2.6, 2.64]}, "guest_Voronoi_volume_A3": 12.1, "largest_move_of_the_host_A": 0.13, "guest_Bader_charge_e": 1.38, "guest_Hirshfeld_moment_muB": 0.0, "segregation_energy_eV": -0.1}}], "lowest_form": {"segregation_energy_eV": {"r²SCAN": -0.56, "PBEsol": -0.49, "RPBE": -0.57}, "agreement": "The methods agree on the sign. In r²SCAN, PBEsol and RPBE the interface binds the guest. They span 0.08 eV, or 14% of the largest."}, "cohesion": {"method": "The cell is parted between its two materials by 13 Å of vacuum, with a dipole correction, and relaxed. The change in the work of separation is the guest's energy on the faces less that in its lowest form at the interface (Rice and Wang's measure), so a positive one strengthens it and a negative one embrittles it. This is ideal brittle parting, with no plasticity, and it matters only as far as the guest gathers there. r²SCAN relaxed 3 of the potential's forms on the faces. The two materials stay joined at the cell's second interface.", "lab_check": "This sort missed its lab check, of the sign of a guest's effect on adhesion. With the guest in the lowest form that counted on either face, r²SCAN (in some cases r²SCAN+rVV10) had the right sign in 12 of 13 cases where it lowers a measured adhesion, and in 6 of 11 where it raises one (3 of 11 before we found values on oxides' faces unsound, and stopped counting them). With the guest kept on the wire's face those were 9 of 13 and 9 of 11. Most of the measurements are loose, and a bare face can be far more reactive than a real one.", "doubts": ["Some of these results are doubtful; see the notes after them."], "with_the_guest_on_the_face_of_the_wire": {"form": "in place of Cu, 1.9 Å beneath the outermost plane of the face of Cu", "r²SCAN": {"site_without_the_guest": {"neighbours": "12 Cu at a mean 2.52 Å", "Voronoi_volume_A3": 11.3}, "guest_to_neighbours_A": {"Cu": [2.52, 2.52, 2.52, 2.57, 2.57, 2.57, 2.57, 2.57, 2.57, 2.63, 2.64, 2.64]}, "guest_Voronoi_volume_A3": 12.0, "largest_move_of_the_host_A": 0.14, "guest_Bader_charge_e": 1.39, "guest_Hirshfeld_moment_muB": 0.0, "change_in_work_function_eV": -0.01, "segregation_energy_eV": -0.09}, "PBEsol": {"guest_Hirshfeld_moment_muB": 0.0}, "RPBE": {"guest_Hirshfeld_moment_muB": 0.0}, "change_in_work_of_separation_eV_per_guest": {"r²SCAN": 0.46, "PBEsol": 0.4, "RPBE": 0.49}, "at_this_coverage": {"r²SCAN": {"J_m2": 0.07, "percent_of_the_clean_work": 1.9}}, "agreement": "The methods agree on the sign. In r²SCAN, PBEsol and RPBE it raises the work of separation of the interface. They span 0.09 eV, or 18% of the largest."}, "with_the_guest_on_the_face_of_the_other_material": {"form": "added, 2.0 Å beyond the outermost plane of the face of Mo", "r²SCAN": {"guest_to_neighbours_A": {"Mo": [2.54, 2.54, 2.88, 2.88]}, "largest_move_of_the_host_A": 0.09, "guest_Bader_charge_e": 0.76, "guest_Hirshfeld_moment_muB": 1.18, "change_in_work_function_eV": -0.67, "segregation_energy_eV": 0.0}, "PBEsol": {"guest_Hirshfeld_moment_muB": 0.76}, "RPBE": {"guest_Hirshfeld_moment_muB": 0.98}, "change_in_work_of_separation_eV_per_guest": {"r²SCAN": 0.56, "PBEsol": 0.71, "RPBE": 0.72}, "at_this_coverage": {"r²SCAN": {"J_m2": 0.08, "percent_of_the_clean_work": 2.3}}, "agreement": "The methods agree on the sign. In r²SCAN, PBEsol and RPBE it raises the work of this parting, which isn't the easiest. They span 0.16 eV, or 22% of the largest."}, "notes_on_the_results": {"doubts": ["The clean Cu parts more easily within itself, so this isn't where the joint would break, and its own atoms may also gain by staying on the other face."]}}, "structure": {"about": "The lowest form at the interface, relaxed in r²SCAN, in Å, from the guest outwards. The interface is normal to z.", "cell": [[0.0, 8.758, 0.0], [-12.641, 0.0, 0.0], [0.0, 0.836, 21.565]], "atoms": "Ti 0.00 0.00 0.00; Cu 1.32 -2.17 -0.07; Cu -1.31 -2.18 -0.07; Cu 0.00 -1.34 -2.21; Cu -2.59 0.18 -0.14; Cu 2.60 0.19 -0.14; Cu -1.31 2.29 -0.09; Cu 1.31 2.29 -0.09; Mo 0.02 1.45 2.22; Cu -1.26 0.90 -2.21; Cu 1.27 0.90 -2.21; Mo -1.60 -0.76 2.20; Mo 1.62 -0.76 2.20; Cu -2.49 -1.26 -2.19; Cu 2.50 -1.26 -2.19; Mo 0.01 -2.90 2.17; Cu 0.00 3.06 -2.18; Mo -3.13 1.40 2.15; Mo 3.16 1.40 2.15; Cu -3.81 -1.87 -0.13; Cu 3.81 -1.86 -0.13; Cu -1.25 -3.50 -2.18; Cu 1.26 -3.50 -2.19; Cu 0.01 -4.36 -0.05; Mo 0.01 -0.76 4.41; Cu -3.78 0.99 -2.19; Cu 3.79 0.99 -2.19; Cu -1.25 -0.53 -4.27; Cu 1.26 -0.53 -4.27; Mo -1.57 3.64 2.17; Mo 1.59 3.64 2.16; Cu -2.51 3.12 -2.20; Cu -3.82 2.50 -0.14; Cu 2.52 3.12 -2.21; Cu 3.83 2.51 -0.14; Cu 0.00 1.65 -4.28; Mo -3.16 -2.99 2.16; Mo 3.19 -3.00 2.16; Mo -1.59 1.42 4.41; Mo 1.60 1.42 4.41; Cu 2.59 -4.22 -0.13; Cu -2.58 -4.22 -0.13; Cu 0.00 -2.74 -4.29; Cu -5.07 0.45 -0.07; Cu 5.08 0.46 -0.06; Cu -2.52 1.68 -4.27; Cu 2.53 1.68 -4.27; Mo -4.72 -0.84 2.18; Mo 4.74 -0.84 2.18; Mo -3.15 -0.79 4.39; Mo 3.17 -0.79 4.39; Cu -3.77 -3.39 -2.18; Cu 3.78 -3.39 -2.18; Mo -1.57 -2.96 4.40; Mo 1.59 -2.96 4.40; Cu -5.04 -1.16 -2.16; Cu 5.05 -1.15 -2.16; Cu -2.51 -2.71 -4.25; Cu 2.52 -2.71 -4.25; Mo 0.01 3.62 4.39; Cu -3.78 -0.49 -4.23; Cu 3.79 -0.49 -4.23; Cu -1.25 3.84 -4.27; Cu 1.26 3.84 -4.27; Mo -4.73 3.54 2.18; Mo 4.75 3.54 2.18; Cu 0.00 0.19 -6.35; Cu -5.05 3.23 -2.16; Cu 5.06 3.23 -2.16; Cu -5.06 -3.92 -0.07; Cu 5.07 -3.91 -0.07; Mo -3.15 3.59 4.39; Mo 3.17 3.59 4.39; Cu -6.32 -1.68 -0.04; Mo -4.73 1.37 4.40; Mo 4.75 1.37 4.40; Cu -6.32 1.05 -2.14; Cu -1.26 -1.99 -6.34; Cu 1.26 -1.99 -6.34; Mo 0.01 1.44 6.63; Cu -5.05 1.72 -4.22; Cu 5.06 1.72 -4.22; Cu -2.53 0.22 -6.32; Cu 2.53 0.22 -6.32; Mo -6.31 1.34 2.20; Mo -1.58 -0.77 6.63; Mo 1.59 -0.77 6.63; Cu -6.32 2.70 -0.04; Cu -3.78 3.89 -4.23; Cu 3.79 3.89 -4.23; Cu -1.26 2.39 -6.34; Cu 1.26 2.39 -6.34; Cu -5.05 -2.66 -4.21; Cu 5.06 -2.66 -4.21; Mo -4.73 -3.01 4.40; Mo 4.75 -3.01 4.40; Mo 0.00 -2.95 6.63; Mo -6.31 -3.04 2.20; Cu -6.32 -3.33 -2.14; Mo -3.16 1.40 6.64; Mo 3.17 1.40 6.64; Cu -3.80 -1.95 -6.29; Cu 3.80 -1.95 -6.29; Cu -6.32 -0.46 -4.21; Cu 0.00 -4.19 -6.35; Mo -1.58 3.61 6.63; Mo 1.59 3.62 6.63; Mo -6.31 -0.83 4.41; Cu -3.80 2.43 -6.30; Cu 3.81 2.44 -6.30; Mo -3.16 -2.98 6.64; Mo 3.17 -2.98 6.64; Cu -2.53 -4.16 -6.32; Cu 2.53 -4.16 -6.32; Cu -5.06 0.26 -6.27; Cu 5.06 0.26 -6.28; Mo -4.73 -0.81 6.64; Mo 4.74 -0.81 6.64; Mo -6.31 3.55 4.41; Cu 0.00 -1.32 -8.42; Cu 1.27 0.89 -8.40; Cu -1.27 0.89 -8.40; Cu -6.32 3.92 -4.21; Cu 2.55 -1.26 -8.37; Cu -2.55 -1.26 -8.37; Mo 0.00 -0.73 8.83; Mo -4.73 3.57 6.64; Mo 4.74 3.57 6.64; Cu 0.00 3.06 -8.42; Cu -5.06 -4.12 -6.27; Cu 5.06 -4.12 -6.27; Mo 1.58 1.45 8.84; Mo -1.58 1.45 8.84; Cu -6.32 -1.93 -6.27; Cu 1.27 -3.49 -8.40; Cu -1.27 -3.49 -8.40; Cu 3.82 0.99 -8.34; Cu -3.82 0.99 -8.34; Cu -6.32 2.45 -6.27; Mo -6.32 1.37 6.64; Cu 2.55 3.12 -8.37; Cu -2.54 3.12 -8.37; Mo 3.16 -0.79 8.86; Mo -3.16 -0.79 8.86; Mo 1.58 -2.93 8.84; Mo -1.58 -2.93 8.84; Mo 0.00 3.65 8.83; Mo -6.32 -3.01 6.64; Cu 3.82 -3.39 -8.34; Cu -3.82 -3.39 -8.34; Cu 5.07 -1.16 -8.34; Cu -5.07 -1.16 -8.34; Mo 3.16 3.59 8.86; Mo -3.16 3.59 8.86; Mo 4.74 1.36 8.86; Mo -4.74 1.36 8.86; Cu 5.08 3.22 -8.35; Cu -5.08 3.22 -8.35; Mo 4.74 -3.02 8.86; Mo -4.74 -3.02 8.86; Cu 6.32 1.04 -8.36; Cu 1.28 -0.74 -10.49; Cu -1.28 -0.74 -10.49; Cu 0.00 1.39 -10.52; Cu 2.54 1.58 -10.42; Cu -2.54 1.58 -10.42; Mo -6.32 -0.85 8.85; Cu 0.00 -2.99 -10.52; Cu 6.32 -3.34 -8.35; Cu 3.79 -0.45 -10.40; Cu -3.79 -0.45 -10.40; Cu 2.54 -2.80 -10.42; Cu -2.54 -2.80 -10.42; Cu 1.28 3.64 -10.49; Cu -1.28 3.64 -10.49; Mo -6.32 3.53 8.85; Cu 3.79 3.93 -10.40; Cu -3.79 3.93 -10.40; Cu -5.05 1.86 -10.44; Cu 5.05 1.86 -10.44; Cu -5.05 -2.52 -10.44; Cu 5.05 -2.52 -10.44; Cu -6.32 -0.28 -10.48; Cu -6.32 -4.66 -10.48"}, "run_times": ["relaxations with the learned potential PET-MAD, which propose the guest's sites, 3 runs (108 to 184 atoms): 96 to 237 s each on 16 vCPUs (AMD EPYC, Intel Xeon).", "r²SCAN relaxation, 4 runs (108 to 109 atoms): 95 to 452 s each on 8 vCPUs (AMD EPYC).", "r²SCAN single point, with a search for lower electronic states, in the DFT code, 3 runs (108 to 184 atoms): 354 to 1,579 s each on 16 vCPUs (AMD EPYC).", "PBEsol stresses of the perfect crystal, for its lattice, in the DFT code (1 atoms): 4 s on 16 vCPUs (AMD EPYC).", "PBEsol single point, with a search for lower electronic states, in the DFT code, 2 runs (108 atoms): 319 to 601 s each on 8 vCPUs (AMD EPYC).", "RPBE stresses of the perfect crystal, for its lattice, in the DFT code (1 atoms): 5 s on 16 vCPUs (AMD EPYC).", "RPBE single point, with a search for lower electronic states, in the DFT code, 2 runs (108 atoms): 466 to 1,300 s each on 8 vCPUs (AMD EPYC).", "r²SCAN relaxation, 8 runs (184 atoms): 202 to 913 s each on 16 vCPUs (AMD EPYC, Intel Xeon).", "r²SCAN relaxation, in which at least one calculation stopped for want of memory: 639 s on 16 vCPUs (AMD EPYC).", "r²SCAN relaxation, 6 runs (184 to 185 atoms): 14 to 31 s each on one H100.", "r²SCAN single point, with a search for lower electronic states, in the DFT code, 11 runs (184 to 185 atoms): 39 to 76 s each on one H100.", "PBEsol single point, with a search for lower electronic states, in the DFT code, 6 runs (184 to 185 atoms): 25 to 40 s each on one H100.", "RPBE single point, with a search for lower electronic states, in the DFT code, 6 runs (184 to 185 atoms): 27 to 55 s each on one H100."]}